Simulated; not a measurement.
{"formula": "Tl2CdSe4", "space_group": "I-4", "property": "electric field gradients and quadrupole couplings", "method": {"name": "r²SCAN+rVV10", "program": "dft", "known_error": "In our tests on 74 crystals, 83 quadrupole couplings of various elements lay typically 10% from the measured ones, and within 25% four times in five, though small ones can be far off."}, "notes": ["The gradients are for atoms at rest. Vzz is the tensor's principal value of largest size. A site's number counts its element's sites in the structure's order.", "Spin–orbit coupling is left out, which can move the gradients at and beside Tl. In our tests it moved some heavy elements' by next to nothing, and Bi's in Bi₂Se₃ by over half.", "We haven't compared a gradient at Tl1 and Tl2 with measurement, so the known error doesn't cover it.", "The remaining notes are on the crystal's structure and ground state.", "With spin–orbit coupling a gap in r²SCAN+rVV10 is usually too narrow, so it needn't be nearer the real one than the gap without."], "caution": "The crystal's structure or ground state is in some doubt; see the notes after the results.", "values": {"sites": {"Tl1": {"Vzz_1e21_V_per_m2": -3.43, "asymmetry": 0.0}, "Tl2": {"Vzz_1e21_V_per_m2": 6.21, "asymmetry": 0.0}, "Cd": {"Vzz_1e21_V_per_m2": -1.45, "asymmetry": 0.0, "Vzz_axis": "along c"}, "Se": {"Vzz_1e21_V_per_m2": -18.4, "asymmetry": 0.55}}}, "structure": {"cell": {"a": 5.884, "c": 11.841}, "sites": [["Tl", "2a", 0, 0, 0], ["Tl", "2c", 0, 0.5, 0.25], ["Cd", "2b", 0, 0, 0.5], ["Se", "8g", 0.2182, 0.2795, 0.6384]], "relaxed_in": "r²SCAN+rVV10", "starting_structure": "a calculated one from the Open Quantum Materials Database"}, "ground_state": {"method": "r²SCAN+rVV10", "program": "dft", "energy_above_hull_meV_per_atom": 42, "magnetic_order": "none"}, "notes_on_the_results": {"notes": ["The remaining notes are on the crystal's structure and ground state.", "In r²SCAN+rVV10, a gap as narrow as this crystal's is often half the real one, or less."]}, "run_times": {"this_property": ["r²SCAN+rVV10 single point with electric field gradients (7 atoms, 200 k-points): 11 s on 4 vCPUs (AMD EPYC)."]}}